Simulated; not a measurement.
{"formula": "Mn3OF5", "space_group": "Cm", "property": "magnetic ground state among collinear orders", "method": {"name": "r²SCAN+U (U = 1.7 eV on Mn)", "program": "dft", "known_error": "On oxides and halides with a U in our tests, it told rightly whether a magnet has a net moment or is an antiferromagnet in 158 of 184, missed measured ordered moments by 0.3 μB on average, and gave an order to 10 of 11 that really have none. Its competing phases and elements may have used any of our builds. Put on one zero, their energies agreed within 0.13 meV per atom in nine of ten, but about one magnetic run in fifty ended in another state."}, "notes": ["The moments are spins alone, and a site's is that within a sphere whose radius is about 0.4 of its atom's shortest bond.", "A label such as Mn1 counts that element's sites, in the structure's order.", "In our tests on five chlorides and bromides, the gap in r²SCAN with a U was up to 1.5 eV too narrow. We have tested no fluoride, whose gap may be several eV too narrow."], "caution": "Some of these results are doubtful; see the notes after them.", "structure": {"cell": {"a": 9.293, "b": 6.934, "c": 7.376, "beta": 109.97}, "sites": [["Mn", "2a", 0, 0, 0], ["Mn", "2a", 0.0032, 0, 0.5181], ["Mn", "2a", 0.3186, 0, 0.8566], ["Mn", "2a", 0.3339, 0, 0.3304], ["Mn", "2a", 0.6484, 0, 0.1849], ["Mn", "2a", 0.6586, 0, 0.6817], ["O", "2a", 0.1131, 0, 0.8098], ["O", "2a", 0.4148, 0, 0.1358], ["F", "2a", 0.2515, 0, 0.5482], ["F", "2a", 0.5391, 0, 0.8742], ["F", "2a", 0.7689, 0, 0.4809], ["F", "2a", 0.8888, 0, 0.209], ["F", "4b", 0.1644, 0.1946, 0.1935], ["F", "4b", 0.3284, 0.304, 0.8388], ["F", "4b", 0.4954, 0.1932, 0.4941]], "relaxed_in": "r²SCAN+U (U = 1.7 eV on Mn)", "starting_structure": "a calculated one from the Materials Project"}, "values": {"magnetic_order": "ferrimagnetic", "kind_of_order_is_decided_in_this_method": true, "net_moment_μB_per_formula_unit": 9.0, "magnetisation_T": 0.94, "site_moments_μB": {"Mn1": 4.11, "Mn2": 4.13, "Mn3": 3.41, "Mn4": 3.51, "Mn5": 4.17, "Mn6": -4.21, "O1": -0.04, "O2": -0.08, "F1": 0.03, "F4": 0.05, "F5": 0.07}, "list_of_orders": [{"order": "the ground state's order (spins opposed in none of the Mn1–Mn4 pairs at 3.22 Å, all of the Mn4–Mn6 pairs at 3.24 Å, all of the Mn1–Mn6 pairs at 3.24 Å, all of the Mn5–Mn6 pairs at 3.75 Å, all of the Mn2–Mn6 pairs at 3.79 Å, all of the Mn3–Mn6 pairs at 3.80 Å and none of the Mn1–Mn3 pairs at 3.84 Å)", "energy_meV_per_magnetic_atom": -1.9}, {"order": "spins opposed in none of the Mn1–Mn4 pairs at 3.22 Å, none of the Mn4–Mn6 pairs at 3.24 Å, all of the Mn1–Mn6 pairs at 3.24 Å, none of the Mn5–Mn6 pairs at 3.75 Å, 2/3 of the Mn2–Mn6 pairs at 3.79 Å, none of the Mn3–Mn6 pairs at 3.80 Å and half of the Mn1–Mn3 pairs at 3.84 Å", "energy_meV_per_magnetic_atom": -0.4}, {"order": "parallel spins", "energy_meV_per_magnetic_atom": 0}, {"order": "spins opposed in none of the Mn1–Mn4 pairs at 3.22 Å, all of the Mn4–Mn6 pairs at 3.24 Å, all of the Mn1–Mn6 pairs at 3.24 Å, none of the Mn5–Mn6 pairs at 3.75 Å, 2/3 of the Mn2–Mn6 pairs at 3.79 Å, none of the Mn3–Mn6 pairs at 3.80 Å and half of the Mn1–Mn3 pairs at 3.84 Å", "energy_meV_per_magnetic_atom": 3.1}]}, "ground_state": {"method": "r²SCAN+U", "program": "dft", "energy_above_hull_meV_per_atom": 45}, "notes_on_the_results": {"notes": ["By their coarse meshes of k-points, the list's energies can be several meV off.", "Another structure of this formula, one from the Materials Project in space group C2/m, lies 24 meV per atom below the crystal.", "Spins are parallel out to 3.19 Å, and opposed in all of the Mn4–Mn6 pairs at 3.24 Å and in all of the Mn1–Mn6 pairs at 3.24 Å. The pairs that F bridges at over 140° are Mn–F–Mn at 3.93 Å (143°), all parallel.", "This is the lowest state found from 46 collinear starts. The list's distances and energies, per Mn, are from rougher runs with fewer k-points, on the structure relaxed from parallel spins. With the full k-points, and relaxed only where that promised a gain, this state lies 1.9 meV per Mn below parallel spins. Relaxing this order promised next to no gain, so its structure is the one to which the parallel start relaxed. The list leaves out further states, from +1.4 up.", "The electrons with a U may settle in several states, and this is the lowest that a search found in this cell."]}}